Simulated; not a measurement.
{"formula": "Ba3AgAl4", "space_group": "Pmmn", "property": "relaxed structure and formation energy", "method": {"name": "r²SCAN", "program": "dft", "known_error": "On alloys and other crystals with few anions or none in our tests, it missed measured formation enthalpies by 0.05 eV per atom and volumes by 1.5% on average. Its competing phases and elements may have used any of our builds. Put on one zero, their energies agreed within 0.13 meV per atom in nine of ten, but about one magnetic run in fifty ended in another state."}, "notes": ["A learned potential took the relaxation's first steps, and DFT finished it. No distortion of lower symmetry was looked for, except any that an order of spins or orbitals brings, so the crystal may be unstable against one.", "The hull is built from a list of measured and predicted phases of these elements, in the same method. Most of those were relaxed by a learned potential and then loosely by DFT, which in a few left the potential's cell as it was.", "In our tests the cohesive energies of 22 transition metals missed by 0.4 eV per atom on average, and a compound carries its elements' errors in proportion.", "The states at the Fermi level are averaged over about 0.1 eV.", "A label such as Ba1 counts that element's sites, in the structure's order.", "The formation energy is relative to bcc Ba, fcc Ag and fcc Al.", "Our list of phases has no other structure of this formula, so none was compared."], "values": {"formation_energy_eV_per_atom": -0.253, "energy_above_hull_meV_per_atom": 46, "cohesive_energy_eV_per_atom": 3.17, "band_gap_eV": 0.0, "states_at_fermi_level_per_eV_per_atom": 0.35, "unenhanced_sommerfeld_coefficient_mJ_per_K2_per_mol_of_atoms": 0.82, "density_g_per_cm3": 4.07, "volume_Å3_per_atom": 32.04, "magnetic_order": "none", "dimensions_of_bonding": 3, "is_polar": false, "nearest_neighbours_Å": {"Al–Al": 2.71, "Ag–Al": 2.72, "Ba–Ag": 3.25}, "neighbours": {"Ba1": "2 Ag at 3.25 Å (145° apart), 8 Al (2 at 3.59, 2 at 3.63 and 4 at 3.67 Å) and 2 Ba at 3.94 Å", "Ba2": "1 Ag at 3.26 Å, 8 Al at 3.68 to 3.77 Å and 3 Ba (2 at 3.93 and 1 at 3.94 Å)", "Ag": "4 Al (2 at 2.72 and 2 at 2.77 Å) and 4 Ba (2 at 3.25 and 2 at 3.26 Å)", "Al1": "3 Al (2 at 2.71 and 1 at 2.76 Å), 1 Ag at 2.77 Å and 6 Ba at 3.67 to 3.70 Å", "Al2": "4 Al (2 at 2.71, 1 at 2.97 and 1 at 3.22 Å), 1 Ag at 2.72 Å and 6 Ba at 3.59 to 3.77 Å"}, "lowest_mixture_of_other_formulas": [{"formula": "Ba7Al10", "space_group": "R-3m", "share_of_atoms": 0.77, "formation_energy_eV_per_atom": -0.299, "structure_is_from": "the Materials Project"}, {"formula": "BaAg2", "space_group": "P6/mmm", "share_of_atoms": 0.117, "formation_energy_eV_per_atom": -0.291, "structure_is_from": "the Materials Project"}, {"formula": "Ba2Ag5Al5", "space_group": "Amm2", "share_of_atoms": 0.113, "formation_energy_eV_per_atom": -0.306, "structure_is_from": "the Materials Project"}], "energy_above_that_mixture_meV_per_atom": 46}, "structure": {"origin_choice": 2, "cell": {"a": 6.188, "b": 12.814, "c": 6.464}, "sites": [["Ba", "2a", 0.25, 0.25, 0.0308], ["Ba", "4e", 0.25, 0.5039, 0.6873], ["Ag", "2b", 0.25, 0.75, 0.8173], ["Al", "4e", 0.25, 0.6421, 0.1881], ["Al", "4f", 0.5103, 0.25, 0.5347]], "relaxed_in": "r²SCAN", "before_relaxation": {"source": "a calculated one from the Alexandria database", "space_group": "Pmmn", "origin_choice": 2, "cell": {"a": 6.153, "b": 12.889, "c": 6.528}, "sites": [["Ba", "2a", 0.25, 0.25, 0.028], ["Ba", "4e", 0.25, 0.5048, 0.6904], ["Ag", "2b", 0.25, 0.75, 0.8182], ["Al", "4e", 0.25, 0.6418, 0.19], ["Al", "4f", 0.5062, 0.25, 0.5319]]}}, "notes_on_the_results": {"notes": ["The BaAg₂ in the mixture lies 7 meV per atom below a measured form, which is in space group Imma (COD 2009180).", "No moments survive from a start with parallel spins."]}, "run_times": {"relaxation_and_ground_state": ["The learned potential PET-MAD, first guess at the structure, which DFT may not use (16 atoms): 9 s on 4 vCPUs (AMD EPYC).", "r²SCAN single point, 2 runs (16 atoms): 18 s (64 k-points, light settings) and 32 s (18 k-points, spin-polarised) on 4 vCPUs (AMD EPYC).", "r²SCAN single point, 2 runs (16 atoms): 9 s (180 k-points) and 17 s (64 k-points, spin-polarised, light settings) on 16 vCPUs (AMD EPYC).", "r²SCAN relaxation (16 atoms, 72 k-points, 5 steps): 13 s on 16 vCPUs (AMD EPYC).", "r²SCAN single point with band energies (16 atoms, 100 k-points, bands at 120 k-points): 18 s on 16 vCPUs (AMD EPYC).", "Together these used 19 vCPU-minutes."]}}